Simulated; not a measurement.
{"formula": "Y4CuTe3", "space_group": "Cmmm", "property": "relaxed structure and formation energy", "method": {"name": "r²SCAN+rVV10", "program": "dft"}, "notes": ["A learned potential took the relaxation's first steps, and DFT finished it. No distortion of lower symmetry was looked for, except any that an order of spins or orbitals brings, so the crystal may be unstable against one.", "The values with spin–orbit coupling rest on a further run, with no atom moved. All the others leave it out.", "The hull is built from a list of measured and predicted phases of these elements, in the same method. Most of those were relaxed by a learned potential and then loosely by DFT, which in a few left the potential's cell as it was.", "In our tests the cohesive energies of 22 transition metals missed by 0.4 eV per atom on average, and a compound carries its elements' errors in proportion.", "The states at the Fermi level are averaged over about 0.1 eV.", "A label such as Y1 counts that element's sites, in the structure's order.", "The formation energy is relative to hcp Y (ferromagnetic in r²SCAN+rVV10, unlike the real metal; the moments lower that metal by about 40 meV per Y atom), fcc Cu and trigonal Te.", "Our list of phases has no other structure of this formula, so none was compared."], "structure": {"cell": {"a": 8.819, "b": 12.144, "c": 4.146}, "sites": [["Y", "4g", 0.2783, 0, 0], ["Y", "4j", 0, 0.2648, 0.5], ["Cu", "2c", 0.5, 0, 0.5], ["Te", "2d", 0, 0, 0.5], ["Te", "4e", 0.25, 0.25, 0]], "relaxed_in": "r²SCAN+rVV10", "before_relaxation": {"source": "a calculated one from the Alexandria database", "space_group": "Cmmm", "cell": {"a": 8.853, "b": 12.211, "c": 4.182}, "sites": [["Y", "4g", 0.2774, 0, 0], ["Y", "4j", 0, 0.2632, 0.5], ["Cu", "2c", 0.5, 0, 0.5], ["Te", "2d", 0, 0, 0.5], ["Te", "4e", 0.25, 0.25, 0]]}}, "values": {"formation_energy_eV_per_atom": -1.218, "energy_above_hull_meV_per_atom": 50, "cohesive_energy_eV_per_atom": 4.85, "band_gap_eV": 0.0, "states_at_fermi_level_per_eV_per_atom": 0.71, "unenhanced_sommerfeld_coefficient_mJ_per_K2_per_mol_of_atoms": 1.67, "density_g_per_cm3": 6.0, "volume_Å3_per_atom": 27.75, "magnetic_order": "none", "formation_energy_with_spin_orbit_eV_per_atom": -1.212, "band_gap_with_spin_orbit_eV": 0.0, "states_at_fermi_level_with_spin_orbit_per_eV_per_atom": 0.71, "dimensions_of_bonding": 3, "is_polar": false, "nearest_neighbours_Å": {"Y–Cu": 2.85, "Y–Te": 3.03}, "neighbours": {"Y1": "2 Cu at 2.85 Å and 4 Te (2 at 3.05 and 2 at 3.21 Å)", "Y2": "1 Cu at 2.86 Å and 5 Te (4 at 3.03 and 1 at 3.22 Å)", "Cu": "6 Y (4 at 2.85 and 2 at 2.86 Å) [octahedron, angles 87 to 93°]", "Te1": "6 Y (4 at 3.21 and 2 at 3.22 Å)", "Te2": "6 Y (4 at 3.03 and 2 at 3.05 Å)"}, "shortest_distances_of_other_pairs_Å": {"Y–Y": 3.91}, "lowest_mixture_of_other_formulas": [{"formula": "Y6CuTe5", "space_group": "C2/m", "share_of_atoms": 0.9, "formation_energy_eV_per_atom": -1.382, "structure_is_from": "Alexandria"}, {"formula": "YCu", "space_group": "Pnma", "share_of_atoms": 0.1, "formation_energy_eV_per_atom": -0.232, "structure_is_from": "the Materials Project"}], "energy_above_that_mixture_meV_per_atom": 50}, "notes_on_the_results": {"notes": ["Through its 4 Te, Y1 shares edges with 5 Y, and corners with 10 Y (Y–Te–Y 80 to 180°). Through its 5 Te, Y2 shares edges with 8 Y, and corners with 9 Y (Y–Te–Y 83 to 180°). That count leaves out Cu.", "The relaxed crystal is itself among the listed phases, one from Alexandria.", "No lower state came from starting with parallel spins. The first, coarse run had moments, which died in the relaxation."], "on_the_method": {"known_error": "On compounds with a large volume per atom in our tests, it missed measured formation enthalpies by 0.06 eV per atom and volumes by 1.7% on average. Its competing phases and elements may have used any of our builds. Put on one zero, their energies agreed within 0.13 meV per atom in nine of ten, but about one magnetic run in fifty ended in another state."}}, "run_times": {"relaxation_and_ground_state": ["The learned potential PET-MAD, first guess at the structure, which DFT may not use (8 atoms): 11 s on 4 vCPUs (AMD EPYC).", "r²SCAN+rVV10 single point, 5 runs (8 atoms): from 8 s (144 k-points, light settings) to 25 s (384 k-points) on 4 vCPUs (AMD EPYC), summing to 85 s.", "r²SCAN+rVV10 relaxation, 2 runs (8 atoms, 168 k-points, spin-polarised, 6 steps): 24 to 29 s each on 16 vCPUs (AMD EPYC).", "r²SCAN+rVV10 single point with band energies (8 atoms, 240 k-points, bands at 183 k-points): 14 s on 16 vCPUs (AMD EPYC).", "r²SCAN+rVV10 single point with density of states (8 atoms, 105 k-points, 840-point k-mesh for the density of states): 11 s on 16 vCPUs (AMD EPYC).", "r²SCAN+rVV10+SOC single point with density of states (8 atoms, 105 k-points, 840-point k-mesh for the density of states): 28 s on 16 vCPUs (AMD EPYC).", "Together these used 35 vCPU-minutes."]}}